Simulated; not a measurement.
{"formula": "CoSi3P3", "space_group": "P2_1", "property": "band gap under pressure", "method": {"name": "r²SCAN, from cells of slightly less and more volume with the shape and atoms relaxed, at 0 K", "program": "dft", "known_error": "In our tests of r²SCAN on nine mostly stiff crystals without moments, the gap's dE/d ln V was on average 1.0 eV from the measured one and its dE/dP 7 meV per GPa, though a soft crystal's error per GPa can be many times that."}, "notes": ["The remaining notes are on the crystal's structure and ground state.", "The gap in r²SCAN is typically 20 to 30% too narrow, by our tests."], "caution": "Some of these results are doubtful; see the notes after them.", "values": {"gap_slope_with_pressure_meV_per_GPa": 8.4, "gap_slope_with_log_volume_eV": -1.07, "least_direct_gap_slope_with_log_volume_eV": -0.12, "hydrostatic_bulk_modulus_GPa": 127}, "structure": {"cell": {"a": 5.903, "b": 5.712, "c": 12.747, "beta": 90.1}, "sites": [["Co", "2a", 0.0078, 0, 0.3784], ["Co", "2a", 0.4811, 0.0689, 0.8852], ["Si", "2a", 0.0634, 0.5364, 0.9276], ["Si", "2a", 0.0792, 0.369, 0.4542], ["Si", "2a", 0.1734, 0.5051, 0.1805], ["Si", "2a", 0.3613, 0.9503, 0.4272], ["Si", "2a", 0.3723, 0.9707, 0.7227], ["Si", "2a", 0.473, 0.9375, 0.1717], ["P", "2a", 0.0252, 0.1264, 0.6739], ["P", "2a", 0.124, 0.1423, 0.9264], ["P", "2a", 0.1315, 0.1107, 0.2196], ["P", "2a", 0.3463, 0.5778, 0.6797], ["P", "2a", 0.4134, 0.6973, 0.9506], ["P", "2a", 0.4391, 0.5527, 0.4277]], "relaxed_in": "r²SCAN", "starting_structure": "a calculated one from the Materials Project"}, "ground_state": {"method": "r²SCAN", "program": "dft", "energy_above_hull_meV_per_atom": 0, "band_gap_eV": 1.48, "magnetic_order": "none"}, "notes_on_the_results": {"notes": ["With 2% less and more volume (steps of 0.02 in ln V), and the shape and atoms relaxed, the pressure changes by +2.65 and −2.41 GPa, which is a bulk modulus of 127 GPa. Each 1% of volume changes a by 0.34%, b by 0.35% and c by 0.31%, and the angles too.", "The r²SCAN gap changes by +20 meV when squeezed and by −23 meV when stretched, so dE/d ln V is −1.07 eV and dE/dP is 8.4 meV per GPa.", "The least direct gap changes by +2 meV when squeezed and by −3 meV when stretched, so its dE/d ln V is −0.12 eV and its dE/dP is 0.9 meV per GPa.", "A slope of under 1 eV in the volume is within the method's error, so even its sign is unsure."]}, "run_times": {"this_property": ["r²SCAN relaxation in a fixed cell, 7 runs (28 atoms, 100 k-points): from 29 s (3 steps) to 70 s (4 steps) on 16 vCPUs, summing to 5.0 min.", "r²SCAN single point with band energies, 3 runs (28 atoms, 24 k-points): from 14 s (bands at 36 k-points) to 19 s (bands at 46 k-points) on 16 vCPUs (AMD EPYC), summing to 49 s.", "Together these used 93 vCPU-minutes."]}}